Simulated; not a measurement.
{"formula": "Rh2ZrGa", "space_group": "Fm-3m", "property": "optical response and colour of a metal", "method": {"name": "r²SCAN", "program": "dft", "known_error": "In our tests on 21 metals, its reflectance near 633 nm missed the measured one by 4 percentage points in the median, but by 19 to 28 in copper, TiN and AuAl₂, and in an earlier test by 38 in VN."}, "notes": ["The spectrum is that of independent particles, without local fields or spin–orbit coupling. The free electrons' damping isn't calculated, but taken as 0.1 eV. The transitions between bands are smeared by 0.1 eV, and their lifetimes, which would smooth peaks and dips, are left out.", "A reflectance is a flat surface's at normal incidence, and the colour is that of its mirror reflection in daylight. They and ε are means over polarisations. The film is free-standing and has that mean ε, and the sunlight is AM1.5G. The sphere is far smaller than the wavelength, and a value for a range is a mean over photon energy. The dip is the lowest clear local minimum from 390 to 750 nm, and its place is only rough.", "These are the figures of the magnetic order that is given, and can change much with that order. The plasma energy and colour can be far off if the moments are false.", "The lowest plasmon is taken as the first energy at which ε₁ rises through zero with an ε₂ under 2, or under 5 if that zero is sharp. The strongest peak of energy loss can lie far higher. Over 8 eV ε₁ often grazes zero, so the plasmon can be many eV wide, and another zero could have counted. Its energy hasn't been tested against measurement."], "caution": "The crystal's structure or ground state is in some doubt; see the notes after the results.", "values": {"unscreened_plasma_energy_of_free_electrons_eV": 4.17, "lowest_plasmon_eV": 14.75, "interband_onset_eV": null, "reflectance_percent": {"450 nm": 45, "550 nm": 37, "633 nm": 48, "650 nm": 48}, "permittivity_at_633_nm": {"ε1": 7.5, "ε2": 19}, "dip_in_reflectance": {"wavelength_nm": 530, "reflectance_percent": 35}, "interband_ε2": {"0.5 eV": 8.5, "0.75 eV": 11, "1 eV": 20, "1.25 eV": 19, "1.5 eV": 14, "2 eV": 18, "3 eV": 19, "5 eV": 14}, "colour_CIELAB": {"L*": 70, "a*": 11, "b*": -5, "C*": 12}, "sunlight_absorbed_by_an_opaque_piece_percent": 53, "daylight_through_a_10_nm_film_percent": 34, "absorption_of_a_small_sphere_in_water_um2_per_um3": {"400 to 700 nm": 8.9, "700 to 1350 nm": 5.4}, "mean_interband_ε2_from_800_to_2500_nm": 15}, "structure": {"cell": {"a": 6.291}, "sites": [["Rh", "8c", 0.25, 0.25, 0.25], ["Zr", "4a", 0, 0, 0], ["Ga", "4b", 0.5, 0.5, 0.5]], "relaxed_in": "r²SCAN", "starting_structure": "a calculated one from the Materials Project"}, "ground_state": {"method": "r²SCAN", "program": "dft", "energy_above_hull_meV_per_atom": 40, "magnetic_order": "ferromagnetic", "kind_of_order_is_decided_in_this_method": false}, "notes_on_the_results": {"notes": ["The mean ε₁ first rises through zero at 0.75 eV, but with an ε₂ of 15 that is too damped to count as a plasmon. The lowest zero that is sharp, or has little loss, is the plasmon at 14.75 eV.", "Up to 8 eV, the mean ε₂ of the transitions between bands has local peaks of 21 at 1.1 eV, 19 at 1.9 eV and 25 at 3.4 eV. It is already over 1 at 0.3 eV, the lowest energy that is looked at, so no onset is given. A clear window, in which it stays under 1 just above the plasmon, is looked for only where the plasmon lies under 5 eV.", "Between 0.5 and 5 eV, a small sphere of it in water absorbs with its most prominent peak at 2.20 eV, where its cross-section for each volume is 13 μm² per μm³ and ε is 5.4 + 12i. By 5 eV that cross-section has risen further, to 37. The sphere's plasmon needs ε₁ near −3.5 and a small ε₂.", "The remaining notes are on the crystal's structure and ground state.", "The crystal lies 40 meV per atom above another structure of this formula, one from OQMD in space group I4/mmm.", "The magnetic order is undecided, since the lowest states are too close to rank with confidence. DFT often gives a metal weak moments that the real one lacks, so this one's may not be real."]}, "run_times": {"this_property": ["r²SCAN single point with independent-particle optics (4 atoms, 15×15×15 k-mesh, 66 bands, k·p interpolation between the k-points, spin-polarised): 75 s on 4 vCPUs (Intel Xeon)."]}}